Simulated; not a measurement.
{"formula": "U3Ni4Si4", "space_group": "Immm", "property": "altermagnetism and spin splitting", "method": {"name": "r²SCAN", "program": "dft", "known_error": "Its classing of a given order agreed with a second analysis for all 137 antiferromagnets in our tests, so it is as sure as the calculated order and structure."}, "notes": ["These values belong to the calculated collinear order, which may well not be the real one, and another order would have others.", "The values leave out spin–orbit coupling.", "The remaining notes are on the crystal's structure and ground state.", "A partly filled 5f shell has several states in r²SCAN, and a calculation can end in one that is up to 0.1 eV per atom above the lowest, with another gap and another ranking of the magnetic orders. In our tests, r²SCAN's volumes for metals with moments on uranium ran from 4% too small to 7% too large.", "The moments on uranium are the spins alone, without the orbital moment, which opposes the spin and is usually as large or larger. The real moments on uranium, and their order, may be quite different, and in many such metals they vanish.", "DFT can miss strong correlation in the 5f bands of uranium, so the real states at the Fermi level may be quite different.", "r²SCAN can give a metal moments that are too large, or that the real one lacks, and can choose the wrong order."], "caution": "The crystal's structure or ground state is in some doubt; see the notes after the results.", "values": {"is_altermagnet": false, "largest_spin_moment_within_a_sphere_μB": 2.12}, "structure": {"cell": {"a": 3.981, "b": 3.995, "c": 22.959}, "sites": [["U", "2a", 0, 0, 0], ["U", "4j", 0.5, 0, 0.3497], ["Ni", "4i", 0, 0, 0.2493], ["Ni", "4j", 0.5, 0, 0.0978], ["Si", "4i", 0, 0, 0.4485], ["Si", "4j", 0.5, 0, 0.1979]], "relaxed_in": "r²SCAN", "starting_structure": "a calculated one from the Materials Project"}, "ground_state": {"method": "r²SCAN", "program": "dft", "energy_above_hull_meV_per_atom": 36, "magnetic_order": "antiferromagnetic"}, "notes_on_the_results": {"notes": ["In the calculated order, spins are opposed in half of the U1–U1 pairs at 3.99 Å and in all of the U1–U2 pairs at 3.99 Å. An element's sites are numbered as they come in the structure. The real crystal's pattern can be another.", "It isn't an altermagnet, since a translation takes one spin's atoms to the other's, which makes the two spins' bands the same at every k-point. None of the orders that were searched is one.", "The remaining notes are on the crystal's structure and ground state.", "In its magnetic order, a distortion shifts atoms by up to 0.06 Å, which is averaged out in the structure that is given."]}}